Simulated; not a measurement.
{"formula": "Pd5AuBi", "space_group": "P4/mmm", "property": "relaxed structure and formation energy", "method": {"name": "r²SCAN", "program": "dft", "known_error": "On alloys and other crystals with few anions or none in our tests, it missed measured formation enthalpies by 0.05 eV per atom and volumes by 1.5% on average. Its competing phases and elements may have used any of our builds. Put on one zero, their energies agreed within 0.13 meV per atom in nine of ten, but about one magnetic run in fifty ended in another state."}, "notes": ["A learned potential took the relaxation's first steps, and DFT finished it. No distortion of lower symmetry was looked for, except any that an order of spins or orbitals brings, so the crystal may be unstable against one.", "The values with spin–orbit coupling rest on a further run, with no atom moved. All the others leave it out. In our tests on four compounds of Pb, formation energies lay 0.12 eV per atom below measured enthalpies on average without the coupling, and 0.03 below with it.", "The hull is built from a list of measured and predicted phases of these elements, in the same method. Most of those were relaxed by a learned potential and then loosely by DFT, which in a few left the potential's cell as it was.", "In our tests the cohesive energies of 22 transition metals missed by 0.4 eV per atom on average, and a compound carries its elements' errors in proportion.", "Without spin–orbit coupling, which lowers free atoms of Tl, Pb, Bi and Po, the cohesive energy is too high.", "The states at the Fermi level are averaged over about 0.1 eV.", "A label such as Pd1 counts that element's sites, in the structure's order.", "The formation energy is relative to fcc Pd (ferromagnetic in r²SCAN, unlike the real metal; the moments lower that metal by about 10 meV per Pd atom), fcc Au and rhombohedral Bi.", "Our list of phases has no other structure of this formula, so none was compared."], "structure": {"cell": {"a": 3.979, "c": 7.803}, "sites": [["Pd", "1a", 0, 0, 0], ["Pd", "4i", 0, 0.5, 0.2565], ["Au", "1c", 0.5, 0.5, 0], ["Bi", "1b", 0, 0, 0.5]], "relaxed_in": "r²SCAN", "before_relaxation": {"source": "a calculated one from the Alexandria database", "space_group": "P4/mmm", "cell": {"a": 3.987, "c": 7.999}, "sites": [["Pd", "1a", 0, 0, 0], ["Pd", "4i", 0, 0.5, 0.2564], ["Au", "1c", 0.5, 0.5, 0], ["Bi", "1b", 0, 0, 0.5]]}}, "values": {"formation_energy_eV_per_atom": -0.137, "energy_above_hull_meV_per_atom": 57, "cohesive_energy_eV_per_atom": 3.88, "band_gap_eV": 0.0, "states_at_fermi_level_per_eV_per_atom": 0.56, "unenhanced_sommerfeld_coefficient_mJ_per_K2_per_mol_of_atoms": 1.32, "density_g_per_cm3": 12.61, "volume_Å3_per_atom": 17.65, "magnetic_order": "none", "formation_energy_with_spin_orbit_eV_per_atom": -0.115, "band_gap_with_spin_orbit_eV": 0.0, "states_at_fermi_level_with_spin_orbit_per_eV_per_atom": 0.6, "dimensions_of_bonding": 3, "is_polar": false, "nearest_neighbours_Å": {"Pd–Bi": 2.75, "Pd–Au": 2.81}, "neighbours": {"Pd1": "4 Au at 2.81 Å and 8 Pd at 2.82 Å [cuboctahedron]", "Pd2": "2 Bi at 2.75 Å, 6 Pd (4 at 2.81 and 2 at 2.82 Å) and 2 Au at 2.82 Å", "Au": "12 Pd (4 at 2.81 and 8 at 2.82 Å) [cuboctahedron]", "Bi": "8 Pd at 2.75 Å [distorted cube]"}, "shortest_distances_of_other_pairs_Å": {"Au–Au": 3.98, "Bi–Bi": 3.98}, "lowest_mixture_of_other_formulas": [{"formula": "Pd6AuBi", "space_group": "Fm-3m", "share_of_atoms": 0.571, "formation_energy_eV_per_atom": -0.184, "structure_is_from": "our own calculations"}, {"formula": "Pd5Au2Bi", "space_group": "I4/mmm", "share_of_atoms": 0.286, "formation_energy_eV_per_atom": -0.19, "structure_is_from": "Alexandria"}, {"formula": "Pd3Bi", "space_group": "Pmma", "share_of_atoms": 0.143, "formation_energy_eV_per_atom": -0.239, "structure_is_from": "the Materials Project"}], "energy_above_that_mixture_meV_per_atom": 57}, "notes_on_the_results": {"notes": ["No lower state came from starting with parallel spins."]}, "run_times": {"relaxation_and_ground_state": ["The learned potential PET-MAD, first guess at the structure, which DFT may not use (7 atoms): 15 s on 4 vCPUs (Intel Xeon).", "r²SCAN single point, 5 runs (7 atoms): from 9 s (294 k-points, light settings) to 16 s (294 k-points, spin-polarised, light settings) on 4 vCPUs (AMD EPYC), summing to 59 s.", "r²SCAN relaxation (7 atoms, 294 k-points, 7 steps): 18 s on 4 vCPUs (AMD EPYC).", "r²SCAN relaxation (7 atoms, 810 k-points, 6 steps): 12 s on 16 vCPUs (AMD EPYC).", "r²SCAN single point with band energies (7 atoms, 384 k-points, bands at 186 k-points): 20 s on 4 vCPUs (AMD EPYC).", "r²SCAN single point with density of states (7 atoms, 144 k-points, 1,152-point k-mesh for the density of states): 20 s on 4 vCPUs (AMD EPYC).", "r²SCAN+SOC single point with density of states (7 atoms, 144 k-points, 1,152-point k-mesh for the density of states): 11 s on 16 vCPUs (AMD EPYC).", "Together these used 15 vCPU-minutes."]}}